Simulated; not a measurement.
{"formula": "Ge3Ir2S3", "space_group": "R-3", "property": "point defect", "of": {"defect": "O on S's site", "site": ["S", "18f", 0.0251, 0.1881, 0.8348]}, "method": {"name": "r²SCAN supercell at one k-point, searched from several starting structures in PBEsol, corrected for its size, and set against HSE06's band edges", "program": "VASP 6.6.1, with our DFT code for the band edges and the permittivity, and pydefect 0.10.1 for the correction"}, "notes": ["O₂ is taken as no richer than at 1000 K and 1 bar, and all else is at 0 K.", "The remaining notes are on the crystal's structure and ground state.", "The gap in r²SCAN is typically 20 to 30% too narrow, by our tests."], "caution": "Some of these results are doubtful; see the notes after them.", "structure": {"cell": {"a": 11.768, "c": 14.482}, "sites": [["Ge", "18f", 0.0168, 0.1781, 0.3399], ["Ge", "18f", 0.0588, 0.6, 0.6027], ["Ir", "6c", 0, 0, 0.2482], ["Ir", "18f", 0.0004, 0.4987, 0.7528], ["S", "18f", 0.0251, 0.1881, 0.8348], ["S", "18f", 0.0508, 0.596, 0.0958]], "relaxed_in": "r²SCAN", "starting_structure": "a calculated one from the Open Quantum Materials Database"}, "values": {"host_band_gap_eV": 1.59, "stable_charges": [0, -1, -2], "transition_levels": [{"charges": "0/-1", "above_valence_band_eV": 1.25, "below_conduction_band_eV": 0.34}, {"charges": "-1/-2", "above_valence_band_eV": 1.4, "below_conduction_band_eV": 0.19}], "formation_energy_with_fermi_level_at_valence_band_top_eV": {"0": 1.4, "-1": 2.65, "-2": 4.05}, "formation_energy_with_fermi_level_in_mid_gap_eV": 1.4, "growth_for_these_energies": {"favours_the_defect": "most", "chemical_potentials_from_elements_at_0_K_eV": {"O": -2.49, "S": -0.96}, "in_equilibrium_with": ["solid GeIrS from Alexandria", "solid Ir₄Ge₅ from the Materials Project", "solid GeO₂ from the Materials Project"]}, "unpaired_electrons": {"0": 0, "-1": 1, "-2": 0}, "capture_of_a_carrier": {"charge_before": -1, "captures": "hole", "zero_phonon_line_eV": 1.25, "relaxation_energy_eV": 0.38, "mean_phonon_energy_meV": 24, "huang_rhys_factor": 15.9, "classical_barrier_to_nonradiative_capture_eV": 0.5, "emission_peak_if_radiative_eV": 0.87, "emission_width_at_300_K_eV": 0.34}}, "ground_state": {"method": "r²SCAN", "program": "our DFT code", "energy_above_hull_meV_per_atom": 0, "magnetic_order": "none"}, "notes_on_the_results": {"notes": ["Charges from +2 to −2 were calculated, in a supercell of 64 atoms whose images lie 11.8 Å apart. There, at one mean-value k-point, away from Γ, VASP relaxed 23 defect structures with PBEsol, and then, with r²SCAN, the best at each charge that the defect held. A relaxation stops, often at its first step in the second functional, once it is predicted to gain under 4 meV more in the first or 8 meV in the second, and that gain is counted. One that runs out of steps may have up to 50 meV left. The size correction (after Kumagai and Oba) uses a static permittivity of 16.6 to 17.0 by axis. Of two sites it is on the one that is lowest at a charge of 0, by 0.01 eV in PBEsol. Its other charges were started only there, and on another site its levels may differ.", "Aligned by the mean electrostatic potential, HSE06's valence-band top lies 0.20 eV below r²SCAN's, and its conduction-band bottom 0.20 eV above r²SCAN's, whose gap is 1.19 eV with the supercell's settings. These values leave out spin–orbit coupling, which hardly changes the ground state's gap. Unless it is said below, a deep level stays put while those edges move, so its depth changes by that edge's shift.", "At a charge of 0, it has 1 Ge at 1.85 Å and 2 Ir at 2.32 to 2.39 Å, where S had 2 Ge at 2.37 to 2.57 Å and 2 Ir at 2.40 to 2.43 Å (of which 1 Ge is now 3.34 Å away), and lies 0.5 Å off the site. At a charge of −1, with one unpaired electron and 36% of the atoms' spin on one Ge, it has 1 Ge at 1.83 Å and 2 Ir at 2.34 to 2.40 Å, where S had 2 Ge at 2.37 to 2.57 Å and 2 Ir at 2.40 to 2.43 Å (of which 1 Ge is now 3.21 Å away), and lies 0.6 Å off the site. At a charge of −2, it has 1 Ge at 1.84 Å and 2 Ir at 2.30 to 2.37 Å, where S had 2 Ge at 2.37 to 2.57 Å and 2 Ir at 2.40 to 2.43 Å (of which 1 Ge is now 4.13 Å away), and lies 0.6 Å off the site, and one Ge atom has moved 1.1 Å away from the defect's site.", "At a charge of −1 the defect can capture a hole from the valence-band top, which frees 1.25 eV. The atoms then move, by 2.8 amu^½ Å in mass-weighted distance, and give 0.38 eV to phonons, so the emission peaks at 0.87 eV. Of that relaxation, 0.04 eV is the correction for the cell's size, mostly for the ions' polarisation beyond it. The motion and its forces are only those within the cell. By the forces that set off that motion, the phonons' mean energy is 24 meV, and so the Huang–Rhys factor is 16. That makes the band 0.22 eV wide at half its height in the cold, and 0.34 eV at 300 K. The two states' parabolas cross 0.50 eV up, which is the classical barrier to capture without light. Any error in HSE06's gap passes into these energies. Stiff modes rule the phonons' mean energy, so the Huang–Rhys factor is a lower bound. In our tests in GaN, this method's emission peaks were 0.15 to 0.9 eV too low.", "This method has missed carriers that trap themselves on low-spin Co in its oxides, so it may miss one on Ir here, and a level near a band edge may in truth be deeper. That near the conduction-band bottom, and at so high a charge, (−1/−2) may not lie in the gap at all, given the error of the correction for the cell's size.", "With the Fermi level at the valence-band top, the formation energy is 4.60 eV at a charge of +2. By these runs that charge is never stable, and in a larger cell the defect may not keep it.", "The level (−1/−2) lies inside r²SCAN's own conduction band, and would leave the gap if it moved with that edge to HSE06's. The charge −1 is stable by only 0.08 eV, which is within this method's error, so it may not be stable at all. An electron that might trap itself beside it wasn't sought. Only the nearest neighbours are listed, so longer bonds may be left out."], "on_the_method": {"known_error": "This sort of defect wasn't checked systematically, but donors' levels deeper than 0.1 eV were 0.4 eV from measured ones on average, and anion vacancies' 0.6 eV; formation energies were 0.5 eV off for Schottky and Frenkel pairs, nearly all in halides, and a like calculation of neutral oxygen vacancies was 0.8 eV off."}}, "run_times": {"this_property": ["Our DFT code, HSE06 single point with band energies (32 atoms, 32 k-points, bands at 1 k-point): 3.4 min on 32 vCPUs (AMD EPYC).", "Our DFT code, r²SCAN single point with band energies (32 atoms, 32 k-points, bands at 4 k-points): 11 s on 16 vCPUs (AMD EPYC).", "Our DFT code, r²SCAN DFPT Γ-point phonons, permittivity and Born charges with their ground state (32 atoms, 54 k-points, further k-points of its own for the field's response): 12 s on one H100 GPU.", "pydefect, finite-size charge corrections, 22 runs: 2 to 3 s each on 4 vCPUs (AMD EPYC), summing to 48 s.", "Its runs, timed or not, include those on the perfect crystal, and any on an element, but not those behind its hull of competing phases."]}}